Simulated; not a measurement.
{"formula": "Ba2Sn2Sb3", "space_group": "C2/m", "property": "Bader charges", "method": {"name": "r²SCAN+rVV10, with Bader's analysis of the density", "program": "our DFT code", "known_error": "In our tests on over 100 crystals, our DFT code's and VASP's mean charges of an element differed by 0.01 e in the median, and by about 0.3 e at most, in perchlorates, where our DFT code's match a calculation with all the electrons."}, "notes": ["Sites are numbered by element in the order of the structure's list, and are given only where an element's atoms differ by 0.05 e or more.", "A Bader charge is not an oxidation state: in a salt it's usually smaller, and in an alloy it also counts how the atoms share the space.", "Our own script averages the atoms' charges, and gives any maximum of the density on a bond between two like atoms of a non-metal or metalloid to those atoms.", "Electrons between the atoms, as in an electride, count as an atom's unless the density has a maximum there.", "The values leave out spin–orbit coupling."], "caution": "The crystal's structure or ground state is in some doubt; see the notes after the results.", "values": {"mean_charges_e": {"Ba": 1.3, "Sn": 0.06, "Sb": -0.91}, "charges_of_unlike_sites_e": {"Sb1": -0.91, "Sb2": -0.81, "Sb3": -1.0}, "mean_basin_volumes_Å3": {"Ba": 29.6, "Sn": 31.6, "Sb": 42.1}}, "structure": {"cell": {"a": 16.703, "b": 5.176, "c": 13.815, "beta": 123.52}, "sites": [["Ba", "4i", 0.0893, 0, 0.3516], ["Ba", "4i", 0.1461, 0, 0.0562], ["Sn", "4i", 0.259, 0, 0.6879], ["Sn", "4i", 0.4168, 0, 0.2953], ["Sb", "4i", 0.1744, 0, 0.8254], ["Sb", "4i", 0.3292, 0, 0.4279], ["Sb", "4i", 0.4672, 0, 0.8708]], "relaxed_in": "r²SCAN+rVV10", "starting_structure": "a calculated one from the Alexandria database"}, "ground_state": {"method": "r²SCAN+rVV10", "program": "our DFT code", "energy_above_hull_meV_per_atom": 55, "magnetic_order": "none"}, "notes_on_the_results": {"notes": ["The remaining notes are on the crystal's structure and ground state.", "Started from a learned potential's guess instead, DFT relaxes the crystal into another form, with space group C2/m and 35.78 Å³ per atom, which is 6 meV per atom lower.", "Another structure of this formula, one from Alexandria in space group C2/m too, with much the same sites, lies 5 meV per atom below the crystal."]}, "run_times": {"this_property": ["Our DFT code, r²SCAN+rVV10 single point with Bader charges (14 atoms, 180 k-points): 26 s on 16 vCPUs (AMD EPYC)."]}}